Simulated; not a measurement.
{"formula": "Pd4Au2Zn3", "space_group": "C2/m", "property": "Bader charges", "method": {"name": "r²SCAN, with Bader's analysis of the density", "program": "our DFT code", "known_error": "In our tests on over 100 crystals, our DFT code's and VASP's mean charges of an element differed by 0.01 e in the median, and by about 0.3 e at most, in perchlorates, where our DFT code's match a calculation with all the electrons."}, "notes": ["Sites are numbered by element in the order of the structure's list, and are given only where an element's atoms differ by 0.05 e or more.", "A Bader charge is not an oxidation state: in a salt it's usually smaller, and in an alloy it also counts how the atoms share the space.", "Our own script averages the atoms' charges, and gives any maximum of the density on a bond between two like atoms of a non-metal or metalloid to those atoms.", "Electrons between the atoms, as in an electride, count as an atom's unless the density has a maximum there.", "The values leave out spin–orbit coupling."], "values": {"mean_charges_e": {"Pd": -0.26, "Au": -0.32, "Zn": 0.56}, "charges_of_unlike_sites_e": {"Pd1": -0.23, "Pd2": -0.3, "Zn1": 0.6, "Zn2": 0.55}, "mean_basin_volumes_Å3": {"Pd": 16.3, "Au": 18.1, "Zn": 10.9}}, "structure": {"cell": {"a": 13.568, "b": 2.888, "c": 9.507, "beta": 133.92}, "sites": [["Pd", "4i", 0.0332, 0, 0.3867], ["Pd", "4i", 0.3525, 0, 0.0237], ["Au", "4i", 0.3236, 0, 0.6831], ["Zn", "2a", 0, 0, 0], ["Zn", "4i", 0.3353, 0, 0.2905]], "relaxed_in": "r²SCAN", "starting_structure": "a calculated one from the Alexandria database"}, "ground_state": {"method": "r²SCAN", "program": "our DFT code", "energy_above_hull_meV_per_atom": 60, "magnetic_order": "none"}, "run_times": {"this_property": ["Our DFT code, r²SCAN single point with Bader charges (9 atoms, 648 k-points): 14 s on 16 vCPUs (AMD EPYC)."]}}